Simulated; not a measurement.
{"formula": "Ni2PtS6", "space_group": "C2/m", "property": "spin–orbit splittings at the band edges", "method": {"name": "r²SCAN with spin–orbit coupling", "program": "dft", "known_error": "In our tests on 11 semiconductors with no atom heavier than tellurium, r²SCAN's split-off energies were typically 5% under the measured ones (in Carrier and Wei, arXiv:cond-mat/0403409), while its gaps are usually too narrow, and its spin splittings have had only one test against measurement (Sakano et al., arXiv:1205.3005)."}, "notes": ["The bands, and so the gap, were made self-consistent with spin–orbit coupling, with no atom moved.", "The crystal has an inversion, which with time reversal keeps every level twofold, so no band's spins are split.", "Coordinates of k are in the reciprocal axes of the conventional cell."], "caution": "The crystal's structure or ground state is in some doubt; see the notes after the results.", "structure": {"cell": {"a": 11.087, "b": 3.383, "c": 9.53, "beta": 114.74}, "sites": [["Ni", "4i", 0.3306, 0, 0.662], ["Pt", "2a", 0, 0, 0], ["S", "4i", 0.019, 0, 0.2577], ["S", "4i", 0.3168, 0, 0.421], ["S", "4i", 0.3366, 0, 0.903]], "relaxed_in": "r²SCAN+rVV10", "starting_structure": "a calculated one from the Alexandria database"}, "values": {"r²SCAN_gap_without_the_coupling_eV": 0.16, "r²SCAN_gap_with_the_coupling_eV": 0.16, "valence_top_at": "near k = (0.06, 0.07, 0.23)", "conduction_bottom_at": "near k = (0, 0.5, 0)", "valence_spin_splitting_meV": 0, "valence_spin_splitting_coefficient_α_eV_Å": 0, "conduction_spin_splitting_meV": 0, "conduction_spin_splitting_coefficient_α_eV_Å": 0}, "ground_state": {"method": "r²SCAN+rVV10", "program": "dft", "energy_above_hull_meV_per_atom": 97, "magnetic_order": "none"}, "notes_on_the_results": {"notes": ["Without the coupling, neither edge is a threefold level that lies clear of the other bands, so no split-off energy is given.", "The remaining notes are on the crystal's structure and ground state.", "In r²SCAN+rVV10, a gap as narrow as this crystal's is often half the real one, or less."]}, "run_times": {"this_property": ["r²SCAN single point, 2 runs (9 atoms): 8 s (54 k-points) and 15 s (288 k-points) on 4 vCPUs (AMD EPYC).", "r²SCAN single point with band energies (9 atoms, 144 k-points, bands at 234 k-points): 10 s on 16 vCPUs (AMD EPYC).", "r²SCAN single point with band energies, 2 runs (9 atoms, 144 k-points): 12 s (bands at 30 k-points) and 14 s (bands at 43 k-points) on 4 vCPUs (AMD EPYC).", "r²SCAN+SOC single point with band energies (9 atoms, 120 k-points, with a search for the band edges over many further k-points): 17 s on 16 vCPUs (AMD EPYC).", "Together these used 10 vCPU-minutes."]}}